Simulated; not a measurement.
{"formula": "C3H7MnNO7", "space_group": "P2_12_12_1", "property": "magnetocrystalline anisotropy and orbital moments", "method": {"name": "r²SCAN with spin–orbit coupling, in the projected form, by second variation, without the spins' canting", "program": "dft", "known_error": "On insulators with first-row d³ or high-spin d⁵ ions in our tests, it missed the measured anisotropy by up to 0.35 meV per magnetic atom. On eight of those in the DFT code, second variation missed by up to 0.13 meV, which was half of that crystal's measured value, and gave the wrong sign for one with a tiny anisotropy. r²SCAN has no unique form for spins that can tilt. On 60 random magnets with small cells, in the DFT code but with older PAW data and coarser k-meshes, the spin–orbit part in its multicollinear form, which we trust less, differed from the projected form's by a median of 21%, and had the other sign for 6."}, "notes": ["Spin–orbit coupling is added to the collinear state by second variation. In r²SCAN the spin moments within atomic spheres are Mn ±4.21 μB. This calculation leaves out the U, so its moments and gap differ from the ground state's. Without spin–orbit coupling, and on a rough k-mesh, the gap is about 3.1 eV.", "The anisotropy is for 0 K, and includes the dipolar energy.", "The remaining notes are on the crystal's structure and ground state.", "In our tests on oxides of divalent Mn or Ni, the gap in r²SCAN with a U was mostly too narrow, by up to 1.8 eV.", "r²SCAN+U+rVV10 can choose the wrong magnetic order, or give one to a crystal that really has none."], "caution": "Some of these results are doubtful; see the notes after them.", "values": {"anisotropy_constant_MJ_per_m3": 0.0019, "anisotropy_energy_meV_per_magnetic_atom": 0.0024, "easy_axis": "c", "hard_axis": "b", "direction_is_clear_of_the_known_error": false}, "structure": {"cell": {"a": 7.762, "b": 7.889, "c": 12.811}, "sites": [["N", "4a", 0.0027, 0.1356, 0.2682], ["H", "4a", 0.02, 0.6454, 0.7068], ["H", "4a", 0.0629, 0.1046, 0.338], ["H", "4a", 0.0858, 0.7321, 0.219], ["H", "4a", 0.0948, 0.174, 0.2132], ["H", "4a", 0.0838, 0.814, 0.0321], ["H", "4a", 0.2005, 0.5343, 0.2894], ["H", "4a", 0.216, 0.665, 0.4847], ["Mn", "4a", 0.0661, 0.9923, 0.588], ["C", "4a", 0.0974, 0.2146, 0.7708], ["C", "4a", 0.191, 0.2993, 0.0461], ["C", "4a", 0.1727, 0.7916, 0.966], ["O", "4a", 0.0425, 0.3595, 0.0438], ["O", "4a", 0.0826, 0.4919, 0.2723], ["O", "4a", 0.1175, 0.3607, 0.8089], ["O", "4a", 0.1351, 0.6797, 0.9008], ["O", "4a", 0.1941, 0.1172, 0.4612], ["O", "4a", 0.2017, 0.1448, 0.7092], ["O", "4a", 0.2433, 0.1975, 0.1156]], "relaxed_in": "r²SCAN+U+rVV10 (U = 1.7 eV on Mn)", "starting_structure": "a measured one from the Crystallography Open Database"}, "ground_state": {"method": "r²SCAN+U+rVV10", "program": "dft", "energy_above_hull_meV_per_atom": 227, "magnetic_order": "antiferromagnetic"}, "notes_on_the_results": {"notes": ["In the calculated order, spins are opposed in all of the Mn–Mn pairs at 5.82 Å and in all at 5.90 Å. The real crystal's pattern can be another.", "The easiest direction comes out as c. Spins along a cost 0.0024 meV per magnetic atom more, and along b, the hardest, 0.0064. The barrier between the first two is K = 0.0019 MJ/m³. K is less than semilocal functionals usually miss by in an insulator, so which direction is easier isn't settled.", "In meV per magnetic atom, the energy along a less that along c is made of +0.0002 from spin–orbit coupling in second variation and +0.0022 from the dipolar fields between the atoms (without a sample's shape). Half the change in each element's spin–orbit energy is N +0.0000, H +0.0000, Mn −0.0007, C +0.0001, O +0.0007. That splits what two elements cause together equally between them, and would add up to the first part if second order were exact.", "Orbital moments projected on orthogonalised (Löwdin) atomic orbitals are all under 0.002 μB.", "The elements' parts nearly cancel, so second variation may be far off a self-consistent result.", "The dipolar part is summed over the spin density of the run without spin–orbit coupling. It leaves out each atom's field on itself, taking an atom to be all the points that lie nearest to it. With touching spheres as the atoms, it would be +0.0026 meV per magnetic atom, in place of +0.0022.", "In its projected form, r²SCAN sees the spin density only along the direction that is being tested, so a tilt of the spins away from that direction has no exchange field. Symmetry lets the spins cant when they lie along some of these directions. The projected form leaves out the energy of that canting, which can exceed the whole anisotropy, and reverse its sign. Second variation in the multicollinear form, which includes canting but can also give an ion a false anisotropy, above all one of spin ½, would make the whole energy along a less that along c −0.0002 meV per magnetic atom, in place of +0.0024, and a the easiest direction.", "The finest k-mesh has 144 points, with a smearing of 0.05 eV. The directions are compared by their free energies at that smearing. The PAW data and the cutoff, of 594 eV, are the defaults of the DFT code."]}, "run_times": {"this_property": ["r²SCAN single point (76 atoms, 18 k-points, spin-polarised): 48 s on 16 vCPUs (Intel Xeon).", "NumPy and SciPy, dipolar sum over the spin density: 65 s on 16 vCPUs (Intel Xeon).", "r²SCAN single point with force-theorem magnetic anisotropy, continued from the converged state, 3 runs (76 atoms, 18 k-points, spin-polarised): from 3.4 min to 12 min (144-point k-mesh for the non-self-consistent bands) on 16 vCPUs (Intel Xeon), summing to 24 min.", "Together these used 6.9 vCPU-hours."]}}